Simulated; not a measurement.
{"formula": "ZnAs", "space_group": "Pbca", "property": "relaxed structure and ground state", "method": {"name": "PBEsol", "program": "VASP 6.6.1", "in_general": "The crystal is relaxed with density functional theory in VASP, a plane-wave PAW code, using PBEsol, a GGA functional, with spin. DFT starts from a learned potential's guess (PET-MAD or PET-OMat) where that lies near the starting structure, and from the starting structure too where the guess goes far. A few collinear magnetic orders are tried wherever a moment survives, and the relaxation keeps the starting symmetry unless such an order lowers it. All this is at 0 K, for perfectly ordered crystals, without zero-point energy, spin–orbit coupling, a Hubbard U or long-range dispersion forces. VASP gives the energies, forces and stresses, and our own optimiser moves the atoms and the cell, with the stress corrected for the finite cutoff."}, "values": {"volume_Å3_per_atom": 19.03, "density_g_per_cm3": 6.12, "formation_energy_eV_per_atom": -0.107, "band_gap_eV": 0.21, "least_direct_gap_eV": 0.66, "magnetic_order": "none"}, "structure": {"cell": {"a": 5.634, "b": 7.198, "c": 7.507}, "sites": [["Zn", "8c", 0.0394, 0.1155, 0.1335], ["As", "8c", 0.1377, 0.5752, 0.8978]], "relaxed_in": "PBEsol", "starting_structure": "a measured one from the Crystallography Open Database", "before_relaxation": {"space_group": "Pbca", "cell": {"a": 5.673, "b": 7.275, "c": 7.557}, "sites": [["Zn", "8c", 0.0414, 0.1202, 0.1355], ["As", "8c", 0.1382, 0.5727, 0.8992]]}}, "measured": ["Measured at 300 K: a = 5.673 Å, b = 7.275 Å and c = 7.557 Å (Fischer et al., Inorganic Chemistry, 2014; COD 4340532). The relaxed volume is 2.4% smaller. In the measured cell, the relaxed fractional coordinates put every atom within 0.04 Å of its measured place."], "notes_on_the_results": {"notes": ["Relaxed ZnAs: space group Pbca, 16 atoms in the primitive cell, 19.03 Å³ per atom, 6.12 g/cm³", "Neighbours: Zn has 4 As at 2.45 to 2.66 Å and 1 Zn at 2.64 Å [ZnAs₄, with angles of 89 to 132°]. As has 1 As at 2.44 Å and 4 Zn at 2.45 to 2.66 Å.", "Formation energy: −0.107 eV per atom, from hcp Zn (space group P6_3/mmc) and grey As (space group R-3m).", "Magnetism: no moments survive from a start with parallel spins.", "Band gap (PBEsol): 0.21 eV, indirect, from a point near k = (0.45, 0, 0) to a point near k = (0.27, 0.24, 0.12). The least direct gap is 0.66 eV, at a point near k = (0.47, 0, 0). Here k is in the reciprocal axes of the conventional cell."]}, "run_times": {"this_calculation": ["VASP, PBEsol single point, 3 runs (16 atoms): from 57 s (16 k-points, spin-polarised, light settings) to 89 s (96 k-points) on 32 vCPUs (AMD EPYC), summing to 3.8 min.", "The learned potential PET-OMat, finite-difference Hessian to precondition DFT's relaxation (16 atoms): 13 s on 4 vCPUs (AMD EPYC).", "VASP, PBEsol relaxation (16 atoms, 36 k-points, 6 steps): 2.9 min on 32 vCPUs (AMD EPYC).", "VASP, PBEsol single point with band energies (16 atoms, 72 k-points, bands at 167 k-points): 14 min on 32 vCPUs (AMD EPYC).", "Together these used 11 vCPU-hours."]}}